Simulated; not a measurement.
{"formula": "CoPS3", "space_group": "C2/m", "property": "relaxed structure and ground state", "method": {"name": "r²SCAN", "program": "dft", "in_general": "The crystal is relaxed with density functional theory in a plane-wave PAW code, using r²SCAN, a meta-GGA functional, with spin. DFT starts from a learned potential's guess (PET-MAD or PET-OMat) where that lies near the starting structure, and from the starting structure too where the guess goes far. A few collinear magnetic orders are tried wherever a moment survives, and the relaxation keeps the starting symmetry unless such an order lowers it. All this is at 0 K, for perfectly ordered crystals, without zero-point energy, spin–orbit coupling, a Hubbard U or long-range dispersion forces."}, "structure": {"cell": {"a": 5.899, "b": 10.254, "c": 6.868, "beta": 106.94}, "sites": [["Co", "4g", 0, 0.1686, 0], ["P", "4i", 0.4437, 0, 0.8346], ["S", "4i", 0.242, 0, 0.2325], ["S", "8j", 0.2525, 0.1682, 0.7663]], "relaxed_in": "r²SCAN", "starting_structure": "a calculated one from the Materials Project", "before_relaxation": {"space_group": "C2/m", "cell": {"a": 5.77, "b": 9.993, "c": 6.86, "beta": 106.34}, "sites": [["Co", "4g", 0, 0.1667, 0], ["P", "4i", 0.4443, 0, 0.8357], ["S", "4i", 0.2189, 0, 0.2182], ["S", "8j", 0.25, 0.1773, 0.7826]]}}, "values": {"volume_Å3_per_atom": 19.87, "density_g_per_cm3": 3.11, "formation_energy_eV_per_atom": -0.369, "cohesive_energy_eV_per_atom": 3.76, "band_gap_eV": 0.9, "least_direct_gap_eV": 0.94, "magnetic_order": "antiferromagnetic", "net_spin_moment_μB_per_formula_unit": 0.0, "largest_atomic_spin_moment_μB": 2.45}, "notes_on_the_results": {"notes": ["Relaxed CoPS₃: space group C2/m, 10 atoms in the primitive cell, 19.87 Å³ per atom, 3.11 g/cm³", "Neighbours: Co has 6 S (2 at 2.48, 2 at 2.49 and 2 at 2.50 Å) [CoS₆ octahedron, angles 86 to 95°]. P has 3 S at 2.04 Å and 1 P at 2.17 Å. S1 has 1 P at 2.04 Å and 2 Co at 2.50 Å. S2 has 1 P at 2.04 Å and 2 Co at 2.48 and 2.49 Å. The shortest Co–Co distance is 3.39 Å.", "The strongest bonds, judged by their lengths, form layers, and the shortest contact between those is P–S at 3.96 Å.", "Formation energy: −0.369 eV per atom, from ferromagnetic fcc Co (space group Fm-3m, lower in r²SCAN than its usual form), black P (space group Cmce; measured enthalpies usually start from red P or else from white P, which lies higher) and orthorhombic S₈ (space group Fddd).", "Magnetism: antiferromagnetic, with no net moment. Spins are parallel out to 3.39 Å, and opposed in all of the Co–Co pairs at 3.46 Å. The moments within atomic spheres, whose radii are about 0.4 of each atom's shortest bond and so grow with it, are Co ±2.45, S2 ±0.06 μB.", "This is the lowest state found from 24 collinear starts. On one structure close to the final one, rougher runs with fewer k-points give the states these energies in meV per Co, by the share of Co–Co pairs that are opposed: this order (none at 3.39 Å, all at 3.46 Å and all at 6.84 Å), −38; none at 3.39 Å, all at 3.46 Å and half at 6.84 Å, −37; all at 3.39 Å, all at 3.46 Å and all at 6.84 Å, −25; none at 3.39 Å, none at 3.46 Å and half at 6.84 Å, −3.8; parallel, 0. With each relaxed and with the full k-points, this state lies 36 meV per Co below parallel spins. The list leaves out further states, from +11.9 up.", "Band gap (r²SCAN): 0.90 eV, indirect. The least direct gap is 0.94 eV. That is in the zone of the magnetic cell, which is twice as large as the crystal's primitive cell and folds its bands."]}, "run_times": {"this_calculation": ["The learned potential PET-OMat, first guess at the structure, which DFT may not use (10 atoms): 9 s on 4 vCPUs (AMD EPYC).", "r²SCAN single point, 2 runs (10 atoms): 11 s (180 k-points, light settings) and 20 s (48 k-points, spin-polarised) on 4 vCPUs (Intel Xeon).", "r²SCAN single point, 29 runs (spin-polarised, light settings): from 4 s (10 atoms, 180 k-points) to 17 s (20 atoms, 96 k-points) on 16 vCPUs, summing to 4.5 min.", "r²SCAN relaxation, 12 runs (spin-polarised): from 12 s (20 atoms, 50 k-points, 7 steps) to 58 s (20 atoms, 270 k-points, 5 steps) on 16 vCPUs, summing to 5.8 min.", "r²SCAN single point with band energies, 3 runs (20 atoms, 120 k-points, spin-polarised): from 10 s (bands at 10 k-points) to 45 s (bands at 116 k-points) on 16 vCPUs (AMD EPYC), summing to 69 s.", "Together these used 3.1 vCPU-hours."]}}